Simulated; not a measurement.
{"material": "amorphous Sr₀.₇Si₀.₃O₀.₇₉N₀.₃₄ on GaN", "family": "amorphous insulators on GaN and silicon carbide", "design": {"channel": "GaN", "host": "Sr", "guest": "Si", "share": 0.3, "nitrogen": 0.3}, "what": "one periodic stack of amorphous Sr₀.₇Si₀.₃O₀.₇₉N₀.₃₄ and GaN(0001), with two interfaces", "formula": "Ga120Sr37H18N140O48Si16", "method": "Quenched from the melt with the learned potential PET-MAD, and partly relaxed in r²SCAN with the channel's inner planes held. The barriers use this stack's line-up, HSE06 edges for the channel, and dielectric-dependent PBE0 edges for the vibrating glass. The channel is two mirrored halves, whose backs are capped with hydrogen and face each other across a gap.", "check_against_measurements": {"summary": "Barriers for holes were compared with 18 photoemission values from three groups, mostly of simple oxides on GaN. A change of insulator within one group's values was 0.63 eV off, against 1.03 eV for predicting no change, but among the metal oxides alone it was hardly better than predicting no change. Barriers for electrons failed the same check (1.6 eV off, no better than no change), and oxynitrides, the interface's own dipole and the other properties are unchecked.", "properties": {"barrier for holes": {"bar": "missed, with an error in a change of 0.63 eV, where 0.5 was allowed and predicting no change gives 1.03", "least_change_taken_as_resolved": "0.65 eV"}}, "failed": {"barrier for electrons": "an error in a change of 1.63 eV, against a bar of 0.50 and 1.60 for predicting no change"}}, "known_limit": "Against 12 measured cases on GaN and SiC, ten of this method's conduction edges were within about 0.8 eV, as often high as low. MgO's was about 3 eV too low, and that of an oxide of Al and Ti 1.5 eV too high. So a change in the barrier for electrons between insulators was no better than predicting none.", "caveats": ["By our own rule, a cell is partly crystallised if its cations' strongest Bragg peak is over half a perfect crystal's. Glassy ones have 0.15 to 0.4 of it, and some lie between.", "The hybrid's gaps of these glasses can miss those of real films by about 2 eV either way. Silica's is 9.9 eV against a measured 8.9 (Afanas'ev and Stesmans, 2000), and MgO's barriers on GaN are 2.3 eV for holes and 0.1 for electrons, against a measured 1.2 and 2.8 (Supardan and colleagues, 2019)."], "quench_ps": 13.8, "partly_crystallised": false, "strongest_bragg_peak_of_the_cations": 0.187, "barriers_ev": {"electrons": null, "holes": null}, "r2scan_gap_at_one_k_point_ev": 0.03, "largest_force_left_ev_angstrom": 0.104, "structure_from_learned_potential": {"lattice_angstrom": [[9.567, 5.524, 0.0], [-9.567, 5.524, 0.0], [0.0, 0.0, 49.814]], "sites_fractional": [["Ga", 0.0052, 0.4975, 0.5647], ["Ga", 0.1755, 0.8304, 0.5673], ["Ga", 0.9894, 0.99, 0.5559], ["Ga", 0.1647, 0.3301, 0.5512], ["Ga", 0.3492, 0.6687, 0.563], ["Ga", 0.3243, 0.1653, 0.5663], ["Ga", 0.4979, 0.5175, 0.5635], ["Ga", 0.6566, 0.8137, 0.5689], ["Ga", 0.5014, 0.0027, 0.5614], ["Ga", 0.6655, 0.3352, 0.5629], ["Ga", 0.828, 0.6568, 0.562], ["Ga", 0.8236, 0.1611, 0.5621], ["N", 0.1744, 0.6653, 0.5522], ["N", 0.3312, 0.0029, 0.5519], ["N", 0.1595, 0.1587, 0.5489], ["N", 0.3284, 0.4954, 0.5472], ["N", 0.5065, 0.8407, 0.5497], ["N", 0.4945, 0.3388, 0.5538], ["N", 0.6699, 0.667, 0.549], ["N", 0.8233, 0.9926, 0.5517], ["N", 0.6655, 0.1705, 0.5489], ["N", 0.8383, 0.4957, 0.5503], ["N", 0.0027, 0.8277, 0.5526], ["N", 0.9944, 0.3261, 0.5499], ["Ga", 0.1685, 0.6669, 0.5122], ["Ga", 0.3329, 0.9998, 0.512], ["Ga", 0.1677, 0.1641, 0.5088], ["Ga", 0.3363, 0.5032, 0.5086], ["Ga", 0.5018, 0.8347, 0.5112], ["Ga", 0.4993, 0.3347, 0.5123], ["Ga", 0.6672, 0.6681, 0.5108], ["Ga", 0.8284, 0.998, 0.511], ["Ga", 0.6656, 0.167, 0.5103], ["Ga", 0.8337, 0.4989, 0.5111], ["Ga", 0.0008, 0.8297, 0.5109], ["Ga", 0.9958, 0.3331, 0.5098], ["N", 0.0, 0.5, 0.4983], ["N", 0.1667, 0.8333, 0.4983], ["N", 0.0, 0.0, 0.4983], ["N", 0.1667, 0.3333, 0.4983], ["N", 0.3333, 0.6667, 0.4983], ["N", 0.3333, 0.1667, 0.4983], ["N", 0.5, 0.5, 0.4983], ["N", 0.6667, 0.8333, 0.4983], ["N", 0.5, 0.0, 0.4983], ["N", 0.6667, 0.3333, 0.4983], ["N", 0.8333, 0.6667, 0.4983], ["N", 0.8333, 0.1667, 0.4983], ["Ga", 0.0, 0.5, 0.459], ["Ga", 0.1667, 0.8333, 0.459], ["Ga", 0.0, 0.0, 0.459], ["Ga", 0.1667, 0.3333, 0.459], ["Ga", 0.3333, 0.6667, 0.459], ["Ga", 0.3333, 0.1667, 0.459], ["Ga", 0.5, 0.5, 0.459], ["Ga", 0.6667, 0.8333, 0.459], ["Ga", 0.5, 0.0, 0.459], ["Ga", 0.6667, 0.3333, 0.459], ["Ga", 0.8333, 0.6667, 0.459], ["Ga", 0.8333, 0.1667, 0.459], ["N", 0.1667, 0.6667, 0.4461], ["N", 0.3333, 1.0, 0.4461], ["N", 0.1667, 0.1667, 0.4461], ["N", 0.3333, 0.5, 0.4461], ["N", 0.5, 0.8333, 0.4461], ["N", 0.5, 0.3333, 0.4461], ["N", 0.6667, 0.6667, 0.4461], ["N", 0.8333, 1.0, 0.4461], ["N", 0.6667, 0.1667, 0.4461], ["N", 0.8333, 0.5, 0.4461], ["N", 0.0, 0.8333, 0.4461], ["N", 1.0, 0.3333, 0.4461], ["Ga", 0.1667, 0.6667, 0.4068], ["Ga", 0.3333, 1.0, 0.4068], ["Ga", 0.1667, 0.1667, 0.4068], ["Ga", 0.3333, 0.5, 0.4068], ["Ga", 0.5, 0.8333, 0.4068], ["Ga", 0.5, 0.3333, 0.4068], ["Ga", 0.6667, 0.6667, 0.4068], ["Ga", 0.8333, 1.0, 0.4068], ["Ga", 0.6667, 0.1667, 0.4068], ["Ga", 0.8333, 0.5, 0.4068], ["Ga", 0.0, 0.8333, 0.4068], ["Ga", 1.0, 0.3333, 0.4068], ["N", 0.0, 0.5, 0.394], ["N", 0.1667, 0.8333, 0.394], ["N", 0.0, 0.0, 0.394], ["N", 0.1667, 0.3333, 0.394], ["N", 0.3333, 0.6667, 0.394], ["N", 0.3333, 0.1667, 0.394], ["N", 0.5, 0.5, 0.394], ["N", 0.6667, 0.8333, 0.394], ["N", 0.5, 0.0, 0.394], ["N", 0.6667, 0.3333, 0.394], ["N", 0.8333, 0.6667, 0.394], ["N", 0.8333, 0.1667, 0.394], ["Ga", 0.0, 0.5, 0.3547], ["Ga", 0.1667, 0.8333, 0.3547], ["Ga", 0.0, 0.0, 0.3547], ["Ga", 0.1667, 0.3333, 0.3547], ["Ga", 0.3333, 0.6667, 0.3547], ["Ga", 0.3333, 0.1667, 0.3547], ["Ga", 0.5, 0.5, 0.3547], ["Ga", 0.6667, 0.8333, 0.3547], ["Ga", 0.5, 0.0, 0.3547], ["Ga", 0.6667, 0.3333, 0.3547], ["Ga", 0.8333, 0.6667, 0.3547], ["Ga", 0.8333, 0.1667, 0.3547], ["N", 0.1667, 0.6667, 0.3418], ["N", 0.3333, 1.0, 0.3418], ["N", 0.1667, 0.1667, 0.3418], ["N", 0.3333, 0.5, 0.3418], ["N", 0.5, 0.8333, 0.3418], ["N", 0.5, 0.3333, 0.3418], ["N", 0.6667, 0.6667, 0.3418], ["N", 0.8333, 1.0, 0.3418], ["N", 0.6667, 0.1667, 0.3418], ["N", 0.8333, 0.5, 0.3418], ["N", 0.0, 0.8333, 0.3418], ["N", 1.0, 0.3333, 0.3418], ["H", 0.3333, 1.0, 0.3214], ["H", 0.1667, 0.1667, 0.3214], ["H", 0.3333, 0.5, 0.3214], ["H", 0.5, 0.8333, 0.3214], ["H", 0.6667, 0.6667, 0.3214], ["H", 0.6667, 0.1667, 0.3214], ["H", 0.8333, 0.5, 0.3214], ["H", 0.0, 0.8333, 0.3214], ["H", 1.0, 0.3333, 0.3214], ["Ga", 0.0015, 0.5007, 0.0001], ["Ga", 0.1661, 0.8365, 0.0013], ["Ga", 0.0042, 0.0029, 0.9999], ["Ga", 0.1676, 0.3347, 0.0004], ["Ga", 0.3333, 0.665, 0.0008], ["Ga", 0.3371, 0.1684, 0.0012], ["Ga", 0.4943, 0.4942, 0.0021], ["Ga", 0.6671, 0.8292, 0.0105], ["Ga", 0.4996, 0.0077, 0.0009], ["Ga", 0.6688, 0.3359, 0.9944], ["Ga", 0.8397, 0.671, 0.9999], ["Ga", 0.8398, 0.177, 0.0022], ["N", 0.1685, 0.6693, 0.012], ["N", 0.3323, 0.9993, 0.0137], ["N", 0.1683, 0.1684, 0.0123], ["N", 0.3324, 0.501, 0.0142], ["N", 0.501, 0.8365, 0.0115], ["N", 0.5049, 0.3342, 0.0128], ["N", 0.6674, 0.6617, 0.0126], ["N", 0.8346, 0.0019, 0.0118], ["N", 0.6695, 0.1714, 0.0122], ["N", 0.8332, 0.5006, 0.0107], ["N", 0.9998, 0.8365, 0.0137], ["N", 0.0048, 0.3382, 0.0143], ["Ga", 0.166, 0.6665, 0.0522], ["Ga", 0.3327, 1.0, 0.0529], ["Ga", 0.1677, 0.1675, 0.0523], ["Ga", 0.3326, 0.4995, 0.053], ["Ga", 0.4969, 0.834, 0.0534], ["Ga", 0.5016, 0.3326, 0.052], ["Ga", 0.6669, 0.6623, 0.0537], ["Ga", 0.837, 0.0036, 0.0535], ["Ga", 0.667, 0.1688, 0.0519], ["Ga", 0.8323, 0.4984, 0.0513], ["Ga", 0.0, 0.8336, 0.0528], ["Ga", 0.0017, 0.335, 0.0531], ["N", 0.0, 0.5, 0.065], ["N", 0.1667, 0.8333, 0.065], ["N", 0.0, 0.0, 0.065], ["N", 0.1667, 0.3333, 0.065], ["N", 0.3333, 0.6667, 0.065], ["N", 0.3333, 0.1667, 0.065], ["N", 0.5, 0.5, 0.065], ["N", 0.6667, 0.8333, 0.065], ["N", 0.5, 0.0, 0.065], ["N", 0.6667, 0.3333, 0.065], ["N", 0.8333, 0.6667, 0.065], ["N", 0.8333, 0.1667, 0.065], ["Ga", 0.0, 0.5, 0.1043], ["Ga", 0.1667, 0.8333, 0.1043], ["Ga", 0.0, 0.0, 0.1043], ["Ga", 0.1667, 0.3333, 0.1043], ["Ga", 0.3333, 0.6667, 0.1043], ["Ga", 0.3333, 0.1667, 0.1043], ["Ga", 0.5, 0.5, 0.1043], ["Ga", 0.6667, 0.8333, 0.1043], ["Ga", 0.5, 0.0, 0.1043], ["Ga", 0.6667, 0.3333, 0.1043], ["Ga", 0.8333, 0.6667, 0.1043], ["Ga", 0.8333, 0.1667, 0.1043], ["N", 0.1667, 0.6667, 0.1171], ["N", 0.3333, 1.0, 0.1171], ["N", 0.1667, 0.1667, 0.1171], ["N", 0.3333, 0.5, 0.1171], ["N", 0.5, 0.8333, 0.1171], ["N", 0.5, 0.3333, 0.1171], ["N", 0.6667, 0.6667, 0.1171], ["N", 0.8333, 1.0, 0.1171], ["N", 0.6667, 0.1667, 0.1171], ["N", 0.8333, 0.5, 0.1171], ["N", 0.0, 0.8333, 0.1171], ["N", 1.0, 0.3333, 0.1171], ["Ga", 0.1667, 0.6667, 0.1564], ["Ga", 0.3333, 1.0, 0.1564], ["Ga", 0.1667, 0.1667, 0.1564], ["Ga", 0.3333, 0.5, 0.1564], ["Ga", 0.5, 0.8333, 0.1564], ["Ga", 0.5, 0.3333, 0.1564], ["Ga", 0.6667, 0.6667, 0.1564], ["Ga", 0.8333, 1.0, 0.1564], ["Ga", 0.6667, 0.1667, 0.1564], ["Ga", 0.8333, 0.5, 0.1564], ["Ga", 0.0, 0.8333, 0.1564], ["Ga", 1.0, 0.3333, 0.1564], ["N", 0.0, 0.5, 0.1693], ["N", 0.1667, 0.8333, 0.1693], ["N", 0.0, 0.0, 0.1693], ["N", 0.1667, 0.3333, 0.1693], ["N", 0.3333, 0.6667, 0.1693], ["N", 0.3333, 0.1667, 0.1693], ["N", 0.5, 0.5, 0.1693], ["N", 0.6667, 0.8333, 0.1693], ["N", 0.5, 0.0, 0.1693], ["N", 0.6667, 0.3333, 0.1693], ["N", 0.8333, 0.6667, 0.1693], ["N", 0.8333, 0.1667, 0.1693], ["Ga", 0.0, 0.5, 0.2085], ["Ga", 0.1667, 0.8333, 0.2085], ["Ga", 0.0, 0.0, 0.2085], ["Ga", 0.1667, 0.3333, 0.2085], ["Ga", 0.3333, 0.6667, 0.2085], ["Ga", 0.3333, 0.1667, 0.2085], ["Ga", 0.5, 0.5, 0.2085], ["Ga", 0.6667, 0.8333, 0.2085], ["Ga", 0.5, 0.0, 0.2085], ["Ga", 0.6667, 0.3333, 0.2085], ["Ga", 0.8333, 0.6667, 0.2085], ["Ga", 0.8333, 0.1667, 0.2085], ["N", 0.1667, 0.6667, 0.2214], ["N", 0.3333, 1.0, 0.2214], ["N", 0.1667, 0.1667, 0.2214], ["N", 0.3333, 0.5, 0.2214], ["N", 0.5, 0.8333, 0.2214], ["N", 0.5, 0.3333, 0.2214], ["N", 0.6667, 0.6667, 0.2214], ["N", 0.8333, 1.0, 0.2214], ["N", 0.6667, 0.1667, 0.2214], ["N", 0.8333, 0.5, 0.2214], ["N", 0.0, 0.8333, 0.2214], ["N", 1.0, 0.3333, 0.2214], ["H", 0.3333, 1.0, 0.2419], ["H", 0.1667, 0.1667, 0.2419], ["H", 0.3333, 0.5, 0.2419], ["H", 0.5, 0.8333, 0.2419], ["H", 0.6667, 0.6667, 0.2419], ["H", 0.6667, 0.1667, 0.2419], ["H", 0.8333, 0.5, 0.2419], ["H", 0.0, 0.8333, 0.2419], ["H", 1.0, 0.3333, 0.2419], ["Si", 0.0067, 0.335, 0.9515], ["Sr", 0.002, 0.9534, 0.7584], ["N", 0.0322, 0.4109, 0.7228], ["N", 0.4382, 0.7536, 0.6422], ["Si", 0.0071, 0.8463, 0.9511], ["Sr", 0.6378, 0.6138, 0.7503], ["O", 0.8047, 0.5908, 0.8451], ["N", 0.7115, 0.9191, 0.7399], ["Sr", 0.4799, 0.7078, 0.8927], ["Sr", 0.0678, 0.9486, 0.6239], ["N", 0.8166, 0.0543, 0.8569], ["Sr", 0.656, 0.5591, 0.9351], ["O", 0.2645, 0.2331, 0.8822], ["N", 0.1684, 0.3521, 0.9613], ["N", 0.9268, 0.371, 0.8557], ["Sr", 0.1808, 0.6234, 0.632], ["O", 0.2308, 0.6557, 0.8875], ["O", 0.8777, 0.1913, 0.9648], ["Sr", 0.73, 0.0026, 0.7903], ["O", 0.2173, 0.9787, 0.6667], ["Si", 0.6351, 0.0203, 0.733], ["O", 0.6093, 0.0829, 0.7612], ["O", 0.0289, 0.8598, 0.9187], ["O", 0.8776, 0.8775, 0.8008], ["O", 0.6218, 0.405, 0.7207], ["N", 0.918, 0.4714, 0.788], ["O", 0.9661, 0.0484, 0.7114], ["O", 0.1898, 0.8394, 0.8353], ["O", 0.268, 0.1655, 0.6012], ["Sr", 0.0181, 0.764, 0.6835], ["O", 0.711, 0.8633, 0.6861], ["O", 0.1762, 0.1562, 0.7809], ["Sr", 0.1809, 0.1592, 0.6813], ["N", 0.5617, 0.3841, 0.8705], ["Si", 0.7555, 0.6936, 0.6199], ["N", 0.9369, 0.2328, 0.8102], ["N", 0.1885, 0.703, 0.7075], ["O", 0.4614, 0.1378, 0.9184], ["O", 0.4594, 0.4891, 0.9652], ["Sr", 0.0752, 0.2831, 0.613], ["O", 0.6563, 0.2996, 0.6001], ["Sr", 0.3084, 0.0323, 0.7994], ["Si", 0.6673, 0.1644, 0.6121], ["O", 0.5378, 0.9626, 0.8767], ["N", 0.8707, 0.7195, 0.6447], ["Sr", 0.1568, 0.4025, 0.8831], ["O", 0.7876, 0.8389, 0.602], ["Sr", 0.0256, 0.6523, 0.8714], ["Sr", 0.1807, 0.3322, 0.7458], ["O", 0.3054, 0.4723, 0.6266], ["Sr", 0.2256, 0.1819, 0.9303], ["Si", 0.0776, 0.5349, 0.6993], ["Si", 0.4958, 0.1627, 0.9504], ["O", 0.1482, 0.851, 0.7671], ["O", 0.6715, 0.8103, 0.9239], ["Si", 0.8071, 0.9075, 0.7133], ["O", 0.0113, 0.9895, 0.962], ["O", 0.5004, 0.022, 0.9629], ["O", 0.3466, 0.1986, 0.7199], ["O", 0.7716, 0.5941, 0.5967], ["Sr", 0.289, 0.6771, 0.8333], ["N", 0.0017, 0.4977, 0.6688], ["O", 0.5979, 0.5239, 0.7944], ["Sr", 0.8522, 0.8988, 0.8943], ["Sr", 0.6727, 0.7064, 0.8264], ["N", 0.0268, 0.4717, 0.8389], ["Sr", 0.7895, 0.3433, 0.7464], ["Sr", 0.6688, 0.6162, 0.6798], ["N", 0.6457, 0.3168, 0.9563], ["O", 0.7315, 0.1588, 0.7144], ["Sr", 0.9098, 0.2317, 0.6824], ["O", 0.4658, 0.3482, 0.6775], ["N", 0.4227, 0.4898, 0.7209], ["Sr", 0.4526, 0.3475, 0.6276], ["Si", 0.3275, 0.4978, 0.9523], ["O", 0.0052, 0.1266, 0.6479], ["Sr", 0.2855, 0.9466, 0.7259], ["Si", 0.3914, 0.3273, 0.8595], ["Sr", 0.9767, 0.7097, 0.8066], ["O", 0.9821, 0.3265, 0.9195], ["O", 0.3426, 0.4971, 0.9202], ["Si", 0.4585, 0.364, 0.7116], ["O", 0.8608, 0.7095, 0.9621], ["N", 0.658, 0.1608, 0.6456], ["Si", 0.7044, 0.5431, 0.8728], ["O", 0.8387, 0.776, 0.7192], ["O", 0.1862, 0.8263, 0.6041], ["Sr", 0.056, 0.0941, 0.8239], ["O", 0.3679, 0.464, 0.8513], ["Sr", 0.4289, 0.7207, 0.6956], ["N", 0.3632, 0.2143, 0.8331], ["N", 0.4777, 0.6553, 0.5888], ["Sr", 0.7374, 0.3007, 0.9058], ["O", 0.1368, 0.8313, 0.9639], ["O", 0.5639, 0.8571, 0.8305], ["Sr", 0.6617, 0.3668, 0.8207], ["Sr", 0.139, 0.6235, 0.7576], ["Sr", 0.6798, 0.9611, 0.9544], ["Si", 0.0219, 0.4163, 0.8039], ["Sr", 0.5601, 0.1835, 0.6885], ["O", 0.0089, 0.4776, 0.9626], ["Sr", 0.7201, 0.9423, 0.6406], ["O", 0.6708, 0.1394, 0.8344], ["O", 0.6769, 0.6758, 0.8762], ["Sr", 0.1777, 0.6807, 0.9347], ["Sr", 0.3682, 0.0495, 0.8735], ["Sr", 0.3832, 0.9471, 0.636], ["Sr", 0.845, 0.4733, 0.6302], ["Si", 0.6379, 0.9901, 0.8515], ["O", 0.3389, 0.6465, 0.9628], ["O", 0.4896, 0.945, 0.7154], ["N", 0.5914, 0.6092, 0.6332], ["O", 0.5355, 0.0239, 0.5982], ["Si", 0.8512, 0.2057, 0.8397], ["O", 0.0168, 0.4704, 0.6005], ["O", 0.8038, 0.5444, 0.8976], ["N", 0.1916, 0.4937, 0.7924], ["Si", 0.4528, 0.6303, 0.6243], ["O", 0.356, 0.1564, 0.9645], ["O", 0.8087, 0.1632, 0.6], ["Sr", 0.3487, 0.3904, 0.8023]]}, "structure_after_r2scan": {"lattice_angstrom": [[9.567, 5.524, 0.0], [-9.567, 5.524, 0.0], [0.0, 0.0, 49.814]], "sites_fractional": [["Ga", 0.004, 0.5004, 0.5651], ["Ga", 0.1687, 0.8302, 0.5667], ["Ga", 0.991, 0.9957, 0.562], ["Ga", 0.1631, 0.3279, 0.5555], ["Ga", 0.3475, 0.6676, 0.5631], ["Ga", 0.3276, 0.1617, 0.5669], ["Ga", 0.4967, 0.5178, 0.5634], ["Ga", 0.6554, 0.8145, 0.5684], ["Ga", 0.5023, 0.001, 0.561], ["Ga", 0.6643, 0.3342, 0.5631], ["Ga", 0.8244, 0.6563, 0.5632], ["Ga", 0.8256, 0.1625, 0.5628], ["N", 0.1738, 0.6665, 0.5521], ["N", 0.3316, 0.0, 0.5516], ["N", 0.1645, 0.1602, 0.5499], ["N", 0.3254, 0.4937, 0.5476], ["N", 0.5048, 0.8383, 0.5494], ["N", 0.4945, 0.3385, 0.5537], ["N", 0.6684, 0.6671, 0.549], ["N", 0.8228, 0.9934, 0.5518], ["N", 0.666, 0.1705, 0.5489], ["N", 0.8359, 0.4965, 0.5507], ["N", 0.9974, 0.8274, 0.5525], ["N", 0.9952, 0.3287, 0.5506], ["Ga", 0.1684, 0.6673, 0.5124], ["Ga", 0.3326, 0.9997, 0.5121], ["Ga", 0.1673, 0.1643, 0.5102], ["Ga", 0.3342, 0.501, 0.5093], ["Ga", 0.5018, 0.8344, 0.5111], ["Ga", 0.4986, 0.3343, 0.5126], ["Ga", 0.6674, 0.6681, 0.5109], ["Ga", 0.8299, 0.9978, 0.5119], ["Ga", 0.6664, 0.1672, 0.5105], ["Ga", 0.8337, 0.4996, 0.5115], ["Ga", 1.0, 0.8314, 0.512], ["Ga", 0.9974, 0.3332, 0.5106], ["N", 0.0, 0.5, 0.4983], ["N", 0.1667, 0.8333, 0.4983], ["N", 0.0, 0.0, 0.4983], ["N", 0.1667, 0.3333, 0.4983], ["N", 0.3333, 0.6667, 0.4983], ["N", 0.3333, 0.1667, 0.4983], ["N", 0.5, 0.5, 0.4983], ["N", 0.6667, 0.8333, 0.4983], ["N", 0.5, 0.0, 0.4983], ["N", 0.6667, 0.3333, 0.4983], ["N", 0.8333, 0.6667, 0.4983], ["N", 0.8333, 0.1667, 0.4983], ["Ga", 0.0, 0.5, 0.459], ["Ga", 0.1667, 0.8333, 0.459], ["Ga", 0.0, 0.0, 0.459], ["Ga", 0.1667, 0.3333, 0.459], ["Ga", 0.3333, 0.6667, 0.459], ["Ga", 0.3333, 0.1667, 0.459], ["Ga", 0.5, 0.5, 0.459], ["Ga", 0.6667, 0.8333, 0.459], ["Ga", 0.5, 0.0, 0.459], ["Ga", 0.6667, 0.3333, 0.459], ["Ga", 0.8333, 0.6667, 0.459], ["Ga", 0.8333, 0.1667, 0.459], ["N", 0.1667, 0.6667, 0.4461], ["N", 0.3333, 1.0, 0.4461], ["N", 0.1667, 0.1667, 0.4461], ["N", 0.3333, 0.5, 0.4461], ["N", 0.5, 0.8333, 0.4461], ["N", 0.5, 0.3333, 0.4461], ["N", 0.6667, 0.6667, 0.4461], ["N", 0.8333, 1.0, 0.4461], ["N", 0.6667, 0.1667, 0.4461], ["N", 0.8333, 0.5, 0.4461], ["N", 0.0, 0.8333, 0.4461], ["N", 1.0, 0.3333, 0.4461], ["Ga", 0.1667, 0.6667, 0.4068], ["Ga", 0.3333, 1.0, 0.4068], ["Ga", 0.1667, 0.1667, 0.4068], ["Ga", 0.3333, 0.5, 0.4068], ["Ga", 0.5, 0.8333, 0.4068], ["Ga", 0.5, 0.3333, 0.4068], ["Ga", 0.6667, 0.6667, 0.4068], ["Ga", 0.8333, 1.0, 0.4068], ["Ga", 0.6667, 0.1667, 0.4068], ["Ga", 0.8333, 0.5, 0.4068], ["Ga", 0.0, 0.8333, 0.4068], ["Ga", 1.0, 0.3333, 0.4068], ["N", 0.0, 0.5, 0.394], ["N", 0.1667, 0.8333, 0.394], ["N", 0.0, 0.0, 0.394], ["N", 0.1667, 0.3333, 0.394], ["N", 0.3333, 0.6667, 0.394], ["N", 0.3333, 0.1667, 0.394], ["N", 0.5, 0.5, 0.394], ["N", 0.6667, 0.8333, 0.394], ["N", 0.5, 0.0, 0.394], ["N", 0.6667, 0.3333, 0.394], ["N", 0.8333, 0.6667, 0.394], ["N", 0.8333, 0.1667, 0.394], ["Ga", 0.0, 0.5, 0.3547], ["Ga", 0.1667, 0.8333, 0.3547], ["Ga", 0.0, 0.0, 0.3547], ["Ga", 0.1667, 0.3333, 0.3547], ["Ga", 0.3333, 0.6667, 0.3547], ["Ga", 0.3333, 0.1667, 0.3547], ["Ga", 0.5, 0.5, 0.3547], ["Ga", 0.6667, 0.8333, 0.3547], ["Ga", 0.5, 0.0, 0.3547], ["Ga", 0.6667, 0.3333, 0.3547], ["Ga", 0.8333, 0.6667, 0.3547], ["Ga", 0.8333, 0.1667, 0.3547], ["N", 0.1667, 0.6667, 0.3418], ["N", 0.3333, 1.0, 0.3418], ["N", 0.1667, 0.1667, 0.3418], ["N", 0.3333, 0.5, 0.3418], ["N", 0.5, 0.8333, 0.3418], ["N", 0.5, 0.3333, 0.3418], ["N", 0.6667, 0.6667, 0.3418], ["N", 0.8333, 1.0, 0.3418], ["N", 0.6667, 0.1667, 0.3418], ["N", 0.8333, 0.5, 0.3418], ["N", 0.0, 0.8333, 0.3418], ["N", 1.0, 0.3333, 0.3418], ["H", 0.3333, 1.0, 0.3214], ["H", 0.1667, 0.1667, 0.3214], ["H", 0.3333, 0.5, 0.3214], ["H", 0.5, 0.8333, 0.3214], ["H", 0.6667, 0.6667, 0.3214], ["H", 0.6667, 0.1667, 0.3214], ["H", 0.8333, 0.5, 0.3214], ["H", 0.0, 0.8333, 0.3214], ["H", 1.0, 0.3333, 0.3214], ["Ga", 0.0008, 0.4994, 0.0], ["Ga", 0.1681, 0.8361, 0.0015], ["Ga", 0.0032, 0.0029, 0.0001], ["Ga", 0.1667, 0.3341, 0.0003], ["Ga", 0.3357, 0.6668, 0.0007], ["Ga", 0.3376, 0.1686, 0.001], ["Ga", 0.4966, 0.4974, 0.0017], ["Ga", 0.6681, 0.8364, 0.9958], ["Ga", 0.5013, 0.0031, 0.0005], ["Ga", 0.6693, 0.3352, 0.9949], ["Ga", 0.8388, 0.6729, 0.0001], ["Ga", 0.8375, 0.1692, 0.0013], ["N", 0.1677, 0.6674, 0.0122], ["N", 0.3342, 0.0006, 0.0136], ["N", 0.1701, 0.1691, 0.0125], ["N", 0.3319, 0.5002, 0.0141], ["N", 0.4992, 0.835, 0.0124], ["N", 0.5047, 0.3349, 0.0128], ["N", 0.6677, 0.6668, 0.0116], ["N", 0.8377, 0.0022, 0.0127], ["N", 0.6702, 0.1706, 0.0122], ["N", 0.8341, 0.5017, 0.011], ["N", 0.0022, 0.8367, 0.0138], ["N", 0.0025, 0.3359, 0.0139], ["Ga", 0.1669, 0.6665, 0.0519], ["Ga", 0.3338, 0.0, 0.0525], ["Ga", 0.167, 0.167, 0.052], ["Ga", 0.3328, 0.4999, 0.0527], ["Ga", 0.5006, 0.8339, 0.0517], ["Ga", 0.5017, 0.3337, 0.0518], ["Ga", 0.667, 0.6675, 0.0514], ["Ga", 0.8334, 0.9997, 0.0518], ["Ga", 0.6672, 0.1681, 0.0515], ["Ga", 0.8322, 0.4992, 0.0511], ["Ga", 0.9999, 0.8338, 0.0526], ["Ga", 0.0004, 0.3336, 0.0525], ["N", 0.0, 0.5, 0.065], ["N", 0.1667, 0.8333, 0.065], ["N", 0.0, 0.0, 0.065], ["N", 0.1667, 0.3333, 0.065], ["N", 0.3333, 0.6667, 0.065], ["N", 0.3333, 0.1667, 0.065], ["N", 0.5, 0.5, 0.065], ["N", 0.6667, 0.8333, 0.065], ["N", 0.5, 0.0, 0.065], ["N", 0.6667, 0.3333, 0.065], ["N", 0.8333, 0.6667, 0.065], ["N", 0.8333, 0.1667, 0.065], ["Ga", 0.0, 0.5, 0.1043], ["Ga", 0.1667, 0.8333, 0.1043], ["Ga", 0.0, 0.0, 0.1043], ["Ga", 0.1667, 0.3333, 0.1043], ["Ga", 0.3333, 0.6667, 0.1043], ["Ga", 0.3333, 0.1667, 0.1043], ["Ga", 0.5, 0.5, 0.1043], ["Ga", 0.6667, 0.8333, 0.1043], ["Ga", 0.5, 0.0, 0.1043], ["Ga", 0.6667, 0.3333, 0.1043], ["Ga", 0.8333, 0.6667, 0.1043], ["Ga", 0.8333, 0.1667, 0.1043], ["N", 0.1667, 0.6667, 0.1171], ["N", 0.3333, 1.0, 0.1171], ["N", 0.1667, 0.1667, 0.1171], ["N", 0.3333, 0.5, 0.1171], ["N", 0.5, 0.8333, 0.1171], ["N", 0.5, 0.3333, 0.1171], ["N", 0.6667, 0.6667, 0.1171], ["N", 0.8333, 1.0, 0.1171], ["N", 0.6667, 0.1667, 0.1171], ["N", 0.8333, 0.5, 0.1171], ["N", 0.0, 0.8333, 0.1171], ["N", 1.0, 0.3333, 0.1171], ["Ga", 0.1667, 0.6667, 0.1564], ["Ga", 0.3333, 1.0, 0.1564], ["Ga", 0.1667, 0.1667, 0.1564], ["Ga", 0.3333, 0.5, 0.1564], ["Ga", 0.5, 0.8333, 0.1564], ["Ga", 0.5, 0.3333, 0.1564], ["Ga", 0.6667, 0.6667, 0.1564], ["Ga", 0.8333, 1.0, 0.1564], ["Ga", 0.6667, 0.1667, 0.1564], ["Ga", 0.8333, 0.5, 0.1564], ["Ga", 0.0, 0.8333, 0.1564], ["Ga", 1.0, 0.3333, 0.1564], ["N", 0.0, 0.5, 0.1693], ["N", 0.1667, 0.8333, 0.1693], ["N", 0.0, 0.0, 0.1693], ["N", 0.1667, 0.3333, 0.1693], ["N", 0.3333, 0.6667, 0.1693], ["N", 0.3333, 0.1667, 0.1693], ["N", 0.5, 0.5, 0.1693], ["N", 0.6667, 0.8333, 0.1693], ["N", 0.5, 0.0, 0.1693], ["N", 0.6667, 0.3333, 0.1693], ["N", 0.8333, 0.6667, 0.1693], ["N", 0.8333, 0.1667, 0.1693], ["Ga", 0.0, 0.5, 0.2085], ["Ga", 0.1667, 0.8333, 0.2085], ["Ga", 0.0, 0.0, 0.2085], ["Ga", 0.1667, 0.3333, 0.2085], ["Ga", 0.3333, 0.6667, 0.2085], ["Ga", 0.3333, 0.1667, 0.2085], ["Ga", 0.5, 0.5, 0.2085], ["Ga", 0.6667, 0.8333, 0.2085], ["Ga", 0.5, 0.0, 0.2085], ["Ga", 0.6667, 0.3333, 0.2085], ["Ga", 0.8333, 0.6667, 0.2085], ["Ga", 0.8333, 0.1667, 0.2085], ["N", 0.1667, 0.6667, 0.2214], ["N", 0.3333, 1.0, 0.2214], ["N", 0.1667, 0.1667, 0.2214], ["N", 0.3333, 0.5, 0.2214], ["N", 0.5, 0.8333, 0.2214], ["N", 0.5, 0.3333, 0.2214], ["N", 0.6667, 0.6667, 0.2214], ["N", 0.8333, 1.0, 0.2214], ["N", 0.6667, 0.1667, 0.2214], ["N", 0.8333, 0.5, 0.2214], ["N", 0.0, 0.8333, 0.2214], ["N", 1.0, 0.3333, 0.2214], ["H", 0.3333, 1.0, 0.2419], ["H", 0.1667, 0.1667, 0.2419], ["H", 0.3333, 0.5, 0.2419], ["H", 0.5, 0.8333, 0.2419], ["H", 0.6667, 0.6667, 0.2419], ["H", 0.6667, 0.1667, 0.2419], ["H", 0.8333, 0.5, 0.2419], ["H", 0.0, 0.8333, 0.2419], ["H", 1.0, 0.3333, 0.2419], ["Si", 0.0049, 0.3337, 0.9513], ["Sr", 0.9895, 0.9462, 0.7602], ["N", 0.0018, 0.3935, 0.7211], ["N", 0.4206, 0.7561, 0.641], ["Si", 0.0167, 0.8489, 0.9516], ["Sr", 0.6158, 0.6079, 0.7503], ["O", 0.8027, 0.5875, 0.8443], ["N", 0.708, 0.9185, 0.7433], ["Sr", 0.4789, 0.7004, 0.8909], ["Sr", 0.0502, 0.9541, 0.6235], ["N", 0.8364, 0.0613, 0.8588], ["Sr", 0.66, 0.5799, 0.9361], ["O", 0.2675, 0.2272, 0.8813], ["N", 0.1646, 0.3485, 0.9613], ["N", 0.9287, 0.3762, 0.8563], ["Sr", 0.1665, 0.647, 0.635], ["O", 0.2362, 0.6602, 0.8865], ["O", 0.8741, 0.1898, 0.964], ["Sr", 0.7283, 0.0058, 0.7943], ["O", 0.2221, 0.9844, 0.67], ["Si", 0.6073, 0.9968, 0.7373], ["O", 0.5884, 0.0652, 0.7656], ["O", 0.0389, 0.8637, 0.9193], ["O", 0.8761, 0.8749, 0.803], ["O", 0.6144, 0.4112, 0.7198], ["N", 0.9103, 0.4599, 0.7867], ["O", 0.956, 0.037, 0.7128], ["O", 0.1906, 0.8364, 0.8329], ["O", 0.2984, 0.1477, 0.6034], ["Sr", 0.0048, 0.7856, 0.6856], ["O", 0.6986, 0.8663, 0.6882], ["O", 0.1697, 0.1491, 0.781], ["Sr", 0.1773, 0.1669, 0.6823], ["N", 0.5633, 0.3792, 0.8707], ["Si", 0.7478, 0.6912, 0.6211], ["N", 0.9398, 0.2324, 0.8114], ["N", 0.1499, 0.6775, 0.6995], ["O", 0.4678, 0.1416, 0.9186], ["O", 0.4542, 0.4844, 0.9649], ["Sr", 0.0493, 0.3089, 0.6238], ["O", 0.6517, 0.2959, 0.6], ["Sr", 0.3067, 0.0262, 0.7976], ["Si", 0.6642, 0.1618, 0.6121], ["O", 0.5737, 0.9794, 0.8844], ["N", 0.8637, 0.7087, 0.6457], ["Sr", 0.1523, 0.4011, 0.8812], ["O", 0.788, 0.838, 0.6034], ["Sr", 0.0265, 0.6454, 0.8696], ["Sr", 0.159, 0.3234, 0.747], ["O", 0.3025, 0.4719, 0.6263], ["Sr", 0.2237, 0.1788, 0.9295], ["Si", 0.0496, 0.5028, 0.6946], ["Si", 0.4966, 0.166, 0.9508], ["O", 0.1348, 0.8405, 0.7646], ["O", 0.6766, 0.8028, 0.9215], ["Si", 0.7927, 0.9014, 0.7156], ["O", 0.0257, 0.9929, 0.9627], ["O", 0.4987, 0.0246, 0.9631], ["O", 0.3482, 0.192, 0.7195], ["O", 0.7513, 0.586, 0.5975], ["Sr", 0.2868, 0.6724, 0.8319], ["N", 0.0003, 0.4364, 0.6634], ["O", 0.5929, 0.5142, 0.7934], ["Sr", 0.8587, 0.8803, 0.8925], ["Sr", 0.666, 0.6969, 0.8254], ["N", 0.0411, 0.4781, 0.8383], ["Sr", 0.7674, 0.3318, 0.7466], ["Sr", 0.6577, 0.6131, 0.6812], ["N", 0.6466, 0.3187, 0.9571], ["O", 0.6817, 0.1303, 0.7163], ["Sr", 0.8724, 0.1892, 0.6856], ["O", 0.4567, 0.3468, 0.6769], ["N", 0.3989, 0.476, 0.7205], ["Sr", 0.4508, 0.3595, 0.6268], ["Si", 0.3227, 0.4938, 0.952], ["O", 0.9947, 0.1099, 0.6501], ["Sr", 0.2706, 0.936, 0.7239], ["Si", 0.3939, 0.3221, 0.8587], ["Sr", 0.9743, 0.6985, 0.8057], ["O", 0.9824, 0.331, 0.9193], ["O", 0.3371, 0.4943, 0.9198], ["Si", 0.4484, 0.3596, 0.7114], ["O", 0.8707, 0.7116, 0.9623], ["N", 0.6484, 0.1555, 0.6455], ["Si", 0.7023, 0.5416, 0.872], ["O", 0.8187, 0.7661, 0.7203], ["O", 0.1694, 0.8264, 0.6033], ["Sr", 0.0587, 0.0904, 0.8255], ["O", 0.3688, 0.4568, 0.8503], ["Sr", 0.3984, 0.6996, 0.6937], ["N", 0.3698, 0.21, 0.8323], ["N", 0.4771, 0.6565, 0.589], ["Sr", 0.7365, 0.3161, 0.9066], ["O", 0.144, 0.8291, 0.9641], ["O", 0.5682, 0.8546, 0.8378], ["Sr", 0.6641, 0.3592, 0.8211], ["Sr", 0.1218, 0.6099, 0.7542], ["Sr", 0.6741, 0.9922, 0.9394], ["Si", 0.0204, 0.4151, 0.8036], ["Sr", 0.5347, 0.1718, 0.6868], ["O", 0.0064, 0.4757, 0.9627], ["Sr", 0.6925, 0.9271, 0.6406], ["O", 0.6764, 0.135, 0.8383], ["O", 0.6683, 0.6695, 0.8737], ["Sr", 0.1745, 0.6755, 0.9338], ["Sr", 0.3863, 0.056, 0.873], ["Sr", 0.3676, 0.9698, 0.6314], ["Sr", 0.8323, 0.4635, 0.6314], ["Si", 0.6568, 0.9947, 0.8568], ["O", 0.3309, 0.6402, 0.9627], ["O", 0.4542, 0.892, 0.7238], ["N", 0.5867, 0.6251, 0.6354], ["O", 0.5396, 0.018, 0.5977], ["Si", 0.8617, 0.2126, 0.8417], ["O", 0.0127, 0.4887, 0.6012], ["O", 0.805, 0.5582, 0.8975], ["N", 0.1872, 0.4899, 0.7896], ["Si", 0.442, 0.6337, 0.6242], ["O", 0.3561, 0.1599, 0.9642], ["O", 0.8101, 0.1704, 0.6005], ["Sr", 0.3442, 0.3812, 0.8017]]}, "definitions": "The barrier for holes is the channel's valence edge less the insulator's, and that for electrons is the insulator's conduction edge less the channel's. By our own rule, the glass's valence edge passes over one filled level for every 20 anions, which in oxides usually puts it 0.2 to 0.7 eV under the highest, and with nitrogen can put it further. Its conduction edge passes over up to as many empty levels that are spread over fewer than ten atoms.", "notes_on_the_results": {"why_null": "Most of this design's stacks have no gap, so charge can cross their interfaces and pin the line-up. The mean barriers are left null, as are those of each stack with no gap."}, "run_times": ["r²SCAN and HSE06 on the channel's crystal (4 atoms): 11 s on 16 vCPUs (Intel Xeon).", "melt, quench and vibrations of the glass with PET-MAD, 6 runs (113 atoms): 2,794 to 3,001 s each on 4 vCPUs (AMD EPYC).", "r²SCAN relaxation of the glass in the DFT code, 6 runs (113 atoms): 117 to 831 s each on 16 vCPUs (AMD EPYC, Intel Xeon).", "levels of the glass in the DFT code, once with HSE06 and twice with dielectric-dependent PBE0, 6 runs (113 atoms): 263 to 908 s each on 16 vCPUs (AMD EPYC, Intel Xeon).", "melt and quench of the insulator on the channel with PET-MAD, 10 runs (289 atoms): 838 to 3,584 s each on 16 vCPUs (AMD EPYC, Intel Xeon).", "r²SCAN relaxation of the stack in the DFT code, 10 runs (379 atoms): 391 to 1,205 s each on 16 vCPUs (AMD EPYC, Intel Xeon)."]}